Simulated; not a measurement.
{"formula": "Cu3TiS4", "space_group": "I-42m", "property": "magnetic moments under pressure", "method": {"name": "r²SCAN, from cells of slightly less and more volume with the shape and atoms relaxed, at 0 K", "program": "dft", "known_error": "In our tests of r²SCAN on three strongly magnetic metals, the net moment's fall with pressure was within 12% of the measured one in two of them, but three times too small in YFe₂, and in 29 crystals whose d ln m/d ln V was 1 or more, another meta-GGA found no magnetic order in half, and typically differed by a factor of two in the rest."}, "caution": "The crystal's structure or ground state is in some doubt; see the notes after the results.", "structure": {"cell": {"a": 5.278, "c": 10.569}, "sites": [["Cu", "2a", 0, 0, 0], ["Cu", "4d", 0, 0.5, 0.25], ["Ti", "2b", 0, 0, 0.5], ["S", "8i", 0.2503, 0.2503, 0.3747]], "relaxed_in": "r²SCAN", "starting_structure": "a calculated one from the Alexandria database"}, "values": {"log_moment_slope_with_log_volume": 1.25, "hydrostatic_bulk_modulus_GPa": 85.4}, "ground_state": {"method": "r²SCAN", "program": "dft", "energy_above_hull_meV_per_atom": 30, "magnetic_order": "ferromagnetic"}, "notes_on_the_results": {"notes": ["With 2% less and more volume (steps of 0.02 in ln V), and the shape and atoms relaxed, in the same magnetic order, the pressure changes by +1.79 and −1.63 GPa, which is a bulk modulus of 85.4 GPa. Each 1% of volume changes a by 0.36% and c by 0.28%.", "The integral of the spin density's size, which is 0.12 μB per atom, changes by −2.43% when squeezed and by +2.59% when stretched, so d ln m/d ln V is 1.25. The net moment changes by −0.016 and +0.016 μB per formula unit.", "The remaining notes are on the crystal's structure and ground state.", "Another structure of this formula, one from Alexandria in space group P-43m, lies 9 meV per atom below the crystal.", "DFT often gives a metal weak moments that the real one lacks, so this one's may not be real."]}, "run_times": {"this_property": ["r²SCAN relaxation in a fixed cell, 5 runs (8 atoms, 600 k-points, spin-polarised): from 17 s (1 step) to 35 s (3 steps) on 16 vCPUs (Intel Xeon), summing to 2.3 min."]}}